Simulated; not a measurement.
{"subject": "Diffusion of one Re adatom on fcc Co(100)", "series": ["Adatoms on fcc Co(100), in which the adatom changes", "Re adatoms on metals' fcc (100) faces, in which the substrate's metal changes"], "substrate": "The cell has Co₈₀ and one adatom, in 10.06 × 10.06 Å at 90°, and is 22.8 Å high. It was cut from the fcc crystal (a = 3.557 Å in RPBE), with close-packed rows along x, and its lowest 32 atoms are held. In RPBE the slab's moments of over 0.3 μB are all parallel. The clean slab was relaxed in each semilocal method, also from one random shake, which found nothing lower by over 0.02 eV. No other reconstruction was tried, whatever the real face does.", "method": {"RPBE": "Plane-wave PAW in the DFT code, with a cutoff of 420 eV (the middle of a smooth one), 3 × 3 k-points centred on Γ, Gaussian smearing of 0.15 eV extrapolated to zero, and a dipole correction. Spin is collinear, with a free moment. Each site and saddle is converged to 0.03 eV/Å on DFT's own forces, and each saddle's DFT curvature along its path is negative or nearly zero, unless a doubt says otherwise. Forces had an SCF tolerance of 1e-6 eV an atom, which is looser than the default. Each energy had the default, and the program's search for lower electronic states. In a magnetic slab that search keeps the order of the slab's moments.", "r²SCAN+rVV10": "Converged in the same way at its own lattice constant (-1.5%), with a cutoff of 510 eV. Its points began at RPBE's, and it had no search of its own for other sites or paths.", "search": "The learned potential PET-OMat-S v1.0.0, corrected to this case's 32 RPBE points, proposed the structures. From 5 unlike places it found 1 site and traced 1 path between sites, and 2 exchanges with one surface atom, of which DFT followed the lowest if it came within about 0.6 eV of the hops. Every energy here is DFT's, but which sites a saddle joins, and the stability of each point in other directions, rest on that corrected potential.", "left_out": "The energies have no zero-point or thermal part, and no spin–orbit coupling. The cell is neutral, and the surface has no defects but those named."}, "known_errors": ["Against 87 measured barriers on flat faces, mostly of metals, r²SCAN+rVV10's median error is 26% (0.08 eV), more often too high than too low, which misses our mark of 20%. Between cases that share an adatom or a substrate and differ by over 0.1 eV, it has the right order in 169 of 186 pairs, with a mean error of 47% of the mean difference. The measurements have errors too, and those of different laboratories sometimes differ severalfold. On the 67 that all three have, the median errors are 25% in r²SCAN+rVV10, 26% in PBEsol and 19% in RPBE.", "Against 26 measured adsorption energies of metal atoms, nearly all on metals, r²SCAN+rVV10's median error is 26% (0.53 eV; always guessing the measured median gives 15%), and it binds too strongly in 21. That misses our mark of 10%.", "A harder search from other starts, begun on another potential, was made for 24 random cases of this sort. It changed none of 31 barriers by over 0.03 eV, and 2 more had a value in only one of the searches. Rearranged structures are only met by chance, and it met one over 0.1 eV below the usual search's lowest in 1 of those cases. In one its lowest site was 1.6 eV (20%) higher.", "In 15 random cases on flat metals, two more layers with a finer k-mesh and more vacuum changed barriers by a mean of 0.01 eV (2% of their mean size) and at most 0.03 eV, and adsorption energies by a mean of 0.04 eV (1% or less of their mean size) and at most 0.14 eV. In 1 case the larger cell gave no barrier. In one more the two cells' lowest sites were unlike structures, 2.8 eV apart.", "In 11 random cases on flat metals, a wider cell changed barriers by a mean of 0.01 eV (3% of their mean size) and at most 0.07 eV, and adsorption energies by a mean of 0.04 eV (1% of their mean size) and at most 0.11 eV. In one more the two cells' lowest sites were unlike structures, 1.1 eV apart."], "meanings": "An adsorption energy is from the clean slab and the free atom, and is negative where the atom binds. A barrier for hopping is the highest saddle on the lowest route that was found from the adatom's lowest site to a copy of it, less that site's energy. A structure counts as rearranged, and not as a site, if an atom of the slab has left its place, or if the adatom lies over 2 Å below where it would touch the slab from above (by covalent radii).", "energies_eV": {"barrier for hopping, in the easiest direction": {"RPBE": 1.03, "r²SCAN+rVV10": 0.767}, "adsorption energy": {"RPBE": -4.314, "r²SCAN+rVV10": -4.419}}, "not_found": ["The barrier for exchange with a surface atom isn't given in RPBE and r²SCAN+rVV10, as RPBE's lowest route slides a whole endless row of the surface, which only so small a cell allows. That route's top lies 0.59 and 1.25 eV above the site."], "rates_per_second": {"about": "At 25, 100, 250 and 400 °C, for crossing one copy of that saddle from the site that its barrier counts from, by transition-state theory with no tunnelling or recrossing. Every method takes RPBE's prefactors, which treat the adatom alone, on a held slab, as a quantum harmonic oscillator. The prefactors haven't been checked against measurements, and an error of 0.1 eV in a barrier changes a rate 49-fold at 25 °C and 5.6-fold at 400 °C.", "hopping, in the easiest direction": {"prefactor": "1.7e12, 1.7e12, 1.7e12, 1.7e12 (from vibrations of 2.7, 2.7 and 3.8 THz at the site, and 3.7 and 4.4 THz across the saddle)", "RPBE": "6.6e-6, 2.1e-2, 2.0e2, 3.3e4", "r²SCAN+rVV10": "1.8e-1, 7.4e1, 7.0e4, 3.1e6"}}, "routes_in_RPBE": {"barrier for hopping, in the easiest direction": "Routes of this height span the whole plane. On the corrected potential one of them has 1 move, of 2.5 Å, and advances by (0.0, 2.5) Å."}, "sites_and_saddles_in_RPBE": {"lowest site": {"place": "a fourfold hollow", "nearest_neighbours_A": "4 Co at 2.33", "height_over_the_clean_slab's_outermost_atom_A": 1.46, "most_displaced_atom_of_the_slab": "Co, by 0.10 Å", "adatom's_Bader_charge_e": -0.1, "adatom's_Hirshfeld_moment_muB_along_the_top_layer's": 0.22, "change_in_the_work_function_eV": -0.17, "atoms_around_the_adatom_A": "Re 0.00 0.00 0.00; Co -1.31 1.31 -1.40; Co -1.31 -1.31 -1.40; Co 1.31 1.31 -1.40; Co 1.31 -1.31 -1.40; Co 0.00 0.00 -3.12; Co 2.51 0.00 -3.18; Co 0.00 2.51 -3.18; Co -2.51 0.00 -3.18; Co 0.00 -2.51 -3.18"}, "saddle of the hop": {"energy_over_the_lowest_site_eV": 1.03, "place": "a bridge", "nearest_neighbours_A": "2 Co at 2.17", "height_over_the_clean_slab's_outermost_atom_A": 1.45, "most_displaced_atom_of_the_slab": "Co, by 0.28 Å", "adatom's_Bader_charge_e": -0.03, "adatom's_Hirshfeld_moment_muB_along_the_top_layer's": 0.7, "change_in_the_work_function_eV": -0.19, "adatom's_rough_share_of_the_motion_along_the_path": 0.9, "atoms_around_the_adatom_A": "Re 0.00 0.00 0.00; Co 1.52 0.00 -1.54; Co -1.52 0.00 -1.54; Co 1.23 -2.44 -1.37; Co 1.24 2.44 -1.37; Co -1.24 -2.44 -1.37; Co -1.24 2.44 -1.37; Co 0.00 1.25 -3.14; Co 0.00 -1.25 -3.14; Co 3.83 0.00 -1.47; Co -3.83 0.00 -1.47"}, "saddle of the exchange, whose barrier isn't given": {"energy_over_the_lowest_site_eV": 0.591, "nearest_neighbours_A": "1 Co at 2.25, 1 Co at 2.26, 1 Co at 2.35, 2 Co at 2.48", "height_over_the_clean_slab's_outermost_atom_A": 0.82, "most_displaced_atom_of_the_slab": "Co, by 1.44 Å, with its neighbours 1 Co at 2.39, 2 Co at 2.40, 1 Co at 2.42, 1 Co at 2.47, 1 Co at 2.61, 1 Co at 2.63, 1 Co at 2.79 Å", "adatom's_Bader_charge_e": -0.06, "adatom's_Hirshfeld_moment_muB_along_the_top_layer's": -0.56, "change_in_the_work_function_eV": 0.19, "adatom's_rough_share_of_the_motion_along_the_path": 0.46, "atoms_around_the_adatom_A": "Re 0.00 0.00 0.00; Co -1.96 -0.76 -0.81; Co 1.96 -0.94 -0.61; Co 1.28 1.83 -0.74; Co -0.09 0.51 -2.43; Co -1.53 1.81 -0.75; Co -0.08 -1.91 -2.36; Co 1.14 -3.23 -0.78; Co 2.47 0.53 -2.50; Co -1.52 -3.21 -0.80; Co -2.64 0.59 -2.65; Co -0.09 3.05 -2.44; Co -3.86 0.66 -0.54; Co 2.47 -2.02 -2.61"}, "end of the exchange": {"nearest_neighbours_A": "1 Co at 2.42, 1 Co at 2.51, 4 Co at 2.52, 1 Co at 2.53, 2 Co at 2.58", "height_over_the_clean_slab's_outermost_atom_A": 0.05, "most_displaced_atom_of_the_slab": "Co, by 2.43 Å, with its neighbours 1 Co at 2.37, 2 Co at 2.38, 1 Re at 2.42 Å", "place": "in the place of the atom that it pushed out", "adatom's_Bader_charge_e": -0.04, "adatom's_Hirshfeld_moment_muB_along_the_top_layer's": 0.06, "change_in_the_work_function_eV": -0.13, "atoms_around_the_adatom_A": "Re 0.00 0.00 0.00; Co -1.30 1.30 1.57; Co 2.51 0.02 -0.04; Co -1.29 -1.24 -1.76; Co -0.02 -2.51 -0.05; Co -1.28 1.28 -1.74; Co 1.24 1.29 -1.76; Co 1.26 -1.26 -1.80; Co -2.58 0.03 0.03; Co -0.02 2.58 0.02; Co 2.47 -2.47 -0.03; Co 2.47 2.52 -0.03; Co -2.52 -2.47 -0.03; Co -0.02 0.02 -3.55; Co -2.56 2.56 0.00"}}, "clean_surface": {"work_function_eV": {"RPBE": 4.36, "r²SCAN+rVV10": 4.43}, "top_layer's_d_band_centre_from_the_Fermi_level_eV": {"RPBE": {"Co": -1.45}}, "largest_Hirshfeld_moment_of_an_atom_muB": {"RPBE": 1.9, "r²SCAN+rVV10": 1.97}}, "free_atom": {"moment_muB": {"RPBE": 5.0, "r²SCAN+rVV10": 5.0}}, "run_times": ["r²SCAN+rVV10 relaxation of a bulk metal in the DFT code (1 atoms): 13 s on 8 vCPUs (AMD EPYC).", "r²SCAN+rVV10 relaxation of a clean slab (80 atoms): 447 s on 16 vCPUs (AMD EPYC).", "RPBE relaxation of a bulk metal in the DFT code (1 atoms): 6 s on 8 vCPUs (AMD EPYC).", "RPBE relaxation of a clean slab, 2 runs (80 atoms): 51 to 376 s each on 16 vCPUs (AMD EPYC, Intel Xeon).", "search for sites and paths on the learned potential PET-OMat-S v1.0.0 (81 atoms): 74 s on 8 vCPUs (Intel Xeon).", "RPBE single points that steer the search in the DFT code, 6 runs (81 atoms): 18 to 43 s each on one H100.", "search for sites and paths on the learned potential PET-OMat-S v1.0.0, corrected to the DFT points so far, 7 runs (81 atoms): 124 to 224 s each on 8 vCPUs (AMD EPYC, Intel Xeon).", "RPBE points that settle a minimum, and its search for lower states, in the DFT code, 2 runs (81 atoms): 42 to 67 s each on one H100.", "RPBE points that settle a saddle, and its search for lower states, in the DFT code, 4 runs (81 atoms): 41 to 58 s each on one H100.", "RPBE single point of a clean slab, with the search for lower states, in the DFT code (80 atoms): 361 s on 16 vCPUs (AMD EPYC).", "RPBE states of a free atom in the DFT code (1 atoms): 10 s on 8 vCPUs (AMD EPYC).", "RPBE single points for the adatom's vibrations in the DFT code, 2 runs (81 atoms): 29 to 32 s each on one H100.", "r²SCAN+rVV10 single point of a clean slab, with the search for lower states, in the DFT code (80 atoms): 563 s on 16 vCPUs (Intel Xeon).", "r²SCAN+rVV10 states of a free atom in the DFT code (1 atoms): 32 s on 8 vCPUs (AMD EPYC).", "r²SCAN+rVV10 points that settle a minimum, and its search for lower states, in the DFT code (81 atoms): 86 s on one H100.", "r²SCAN+rVV10 points that settle a saddle, and its search for lower states, in the DFT code, 3 runs (81 atoms): 92 to 158 s each on one H100."]}